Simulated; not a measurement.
{"formula": "MoPt6Cu", "space_group": "P4/mmm", "property": "magnetic moments under pressure", "method": {"name": "r²SCAN, from cells of slightly less and more volume with the shape and atoms relaxed, at 0 K", "program": "dft", "known_error": "In our tests of r²SCAN on three strongly magnetic metals, the net moment's fall with pressure was within 12% of the measured one in two of them, but three times too small in YFe₂, and in 29 crystals whose d ln m/d ln V was 1 or more, another meta-GGA found no magnetic order in half, and typically differed by a factor of two in the rest."}, "notes": ["The values leave out spin–orbit coupling."], "caution": "The crystal's structure or ground state is in some doubt; see the notes after the results.", "values": {"log_moment_slope_with_log_volume": 4.82, "hydrostatic_bulk_modulus_GPa": 263}, "structure": {"cell": {"a": 3.919, "c": 7.71}, "sites": [["Mo", "1a", 0, 0, 0], ["Pt", "1c", 0.5, 0.5, 0], ["Pt", "1d", 0.5, 0.5, 0.5], ["Pt", "4i", 0, 0.5, 0.2492], ["Cu", "1b", 0, 0, 0.5]], "relaxed_in": "r²SCAN", "starting_structure": "a calculated one from the Open Quantum Materials Database"}, "ground_state": {"method": "r²SCAN", "program": "dft", "energy_above_hull_meV_per_atom": 19, "magnetic_order": "antiferromagnetic", "kind_of_order_is_decided_in_this_method": false}, "notes_on_the_results": {"notes": ["With 2% less and more volume (steps of 0.02 in ln V), and the shape and atoms relaxed, in the same magnetic order, the pressure changes by +5.55 and −4.98 GPa, which is a bulk modulus of 263 GPa. Each 1% of volume changes a by 0.34% and c by 0.33%.", "The integral of the spin density's size, which is 0.06 μB per atom, changes by −8.73% when squeezed and by +10.55% when stretched, so d ln m/d ln V is 4.82.", "The remaining notes are on the crystal's structure and ground state.", "The crystal lies 19 meV per atom above another structure of this formula, one built by analogy with a form of UPt₆Cu, in space group P4/mmm too but with its atoms arranged differently.", "The magnetic order is undecided, since the lowest states are too close to rank with confidence. DFT often gives a metal weak moments that the real one lacks, so this one's may not be real."]}, "run_times": {"this_property": ["r²SCAN relaxation in a fixed cell, 5 runs (16 atoms, 392 k-points, spin-polarised): from 34 s (1 step) to 65 s (3 steps) on 16 vCPUs (AMD EPYC), summing to 4.6 min."]}}